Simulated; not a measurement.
{"formula": "PdVO4", "space_group": "I4_1md", "property": "orbital make-up of the electronic states", "method": {"name": "r²SCAN, with Löwdin's projections of the states", "program": "our DFT code", "known_error": "In our tests on 61 crystals, our DFT code and VASP agreed within 0.05 eV on a centre and 1 point on a share nine times in ten, but another choice of orbitals often changes a share by 10 to 60% of itself, and typically moves a centre by 0.1 eV, or by 0.3 for an early metal's d and 0.7 for a metal's p."}, "notes": ["Our DFT code projects the states on free atoms' orbitals, made orthogonal by Löwdin's method, and our own script averages over energy, so counts and shares are approximate.", "A shell's centre is the mean energy of the middle 80% of its filled states, over all its element's atoms, and its marks are the means around their 10% and 90% points. Its count includes its share of the bonds, so a formally empty shell has one too.", "What a shell has below the lowest energy that is counted, as in the 2s bands of N, O and F, is left out, so its count can be short.", "Energies are from the Fermi level, and states are counted down to −12 eV. A shell may have gaps between its marks, so its centre is a mean and needn't be a level. Weight in a distant band can pull a mark far out, and the centre too.", "Densities of states are of both spins, and are converged to about 5%, except beside narrow peaks and in dips. Those at the Fermi level are averaged over about 0.1 eV, so beside a steep edge they take in its tail.", "The rest of the states lies in shells that aren't named, such as most elements' outer s, or in no orbital, as between the atoms. Most metals' empty p shells aren't projected on, so their neighbours' counts and shares take in part of that weight.", "The remaining notes are on the crystal's structure and ground state.", "Without a U, r²SCAN can turn an insulating oxide or halide with moments into a metal.", "r²SCAN can give a metal moments that are too large, or that the real one lacks, and can choose the wrong order."], "values": {"filled_shells": {"Pd 4d": {"electrons_per_atom": 7.9, "centre_eV": -4.73, "lower_mark_eV": -7.5, "upper_mark_eV": -1.7}, "V 3d": {"electrons_per_atom": 2.9, "centre_eV": -3.9, "lower_mark_eV": -7.0, "upper_mark_eV": -0.4}, "O 2p": {"electrons_per_atom": 4.8, "centre_eV": -4.4, "lower_mark_eV": -7.2, "upper_mark_eV": -1.8}}, "states_at_the_fermi_level_per_eV_per_atom": 0.028, "mean_states_per_eV_per_atom_in_ranges_from_the_fermi_level": {"−1.5 to 0 eV": 0.32, "−0.3 to 0 eV": 0.16, "0 to 0.3 eV": 0.1, "0 to 1.5 eV": 0.51}, "shares_at_the_fermi_level_percent": {"V 3d": 57, "O 2p": 21, "Pd 4d": 17, "the rest": 6}, "states_at_the_fermi_level_per_eV_per_atom_of_its_element": {"Pd 4d": 0.029, "V 3d": 0.097, "O 2p": 0.009}}, "structure": {"cell": {"a": 6.403, "c": 5.997}, "sites": [["Pd", "4a", 0, 0, 0], ["V", "4a", 0, 0, 0.4981], ["O", "8b", 0, 0.303, 0.5091], ["O", "8b", 0, 0.3111, 0.9871]], "relaxed_in": "r²SCAN", "starting_structure": "a calculated one from the Alexandria database"}, "ground_state": {"method": "r²SCAN", "program": "our DFT code", "energy_above_hull_meV_per_atom": 89, "magnetic_order": "antiferromagnetic"}, "notes_on_the_results": {"notes": ["Within 1.5 eV of the Fermi level the density of states, per eV and atom and averaged over about 0.1 eV, is highest (0.99) at −1.40 eV. It stays above half of that from −1.53 to −1.23 eV, which reaches beyond those 1.5 eV. Within 1.5 eV of the Fermi level it is lowest (0.020) at −0.85 eV."]}, "run_times": {"this_property": ["Our DFT code, r²SCAN single point with density of states (24 atoms, 196 k-points, 1,352-point k-mesh for the density of states, spin-polarised): 2.8 min on 16 vCPUs (AMD EPYC)."]}}